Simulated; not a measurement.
{"formula": "SrIrSn2", "space_group": "P2_1/m", "property": "relaxed structure and formation energy", "method": {"name": "r²SCAN", "program": "our DFT code", "known_error": "On alloys and other crystals with few anions or none in our tests, it missed measured formation enthalpies by 0.05 eV per atom and volumes by 1.5% on average. Its competing phases and elements may have used any of our builds. Put on one zero, their energies agreed within 0.13 meV per atom in nine of ten, but about one magnetic run in fifty ended in another state."}, "notes": ["A learned potential took the relaxation's first steps, and DFT finished it. No distortion of lower symmetry was looked for, except any that an order of spins or orbitals brings, so the crystal may be unstable against one.", "The values with spin–orbit coupling rest on a further run, with no atom moved. All the others leave it out. In our tests on six compounds, our DFT code and VASP differed by 0.01 eV per atom on average in the coupling's effect on the formation energy.", "The hull is built from a list of measured and predicted phases of these elements, in the same method. Most of those were relaxed by a learned potential and then loosely by DFT, which in a few left the potential's cell as it was.", "In our tests the cohesive energies of 22 transition metals missed by 0.4 eV per atom on average, and a compound carries its elements' errors in proportion.", "The states at the Fermi level are averaged over about 0.1 eV.", "A label such as Sn1 counts that element's sites, in the structure's order.", "The formation energy is relative to fcc Sr (ferromagnetic in r²SCAN, unlike the real metal; the moments lower that metal by about 8 meV per Sr atom), fcc Ir and grey Sn.", "r²SCAN puts grey tin, the reference for Sn, about 0.1 eV per atom too far below white tin, the metal (against the real difference in Mehl et al., arXiv:2010.07168). So a metal's formation energy can be about 0.1 eV too high for each Sn atom, as our fit to measured intermetallics also finds, with a wide scatter. That changes its energy above the hull only where elemental Sn is a competing phase."], "values": {"formation_energy_eV_per_atom": -0.602, "energy_above_hull_meV_per_atom": 0, "cohesive_energy_eV_per_atom": 4.46, "band_gap_eV": 0.0, "states_at_fermi_level_per_eV_per_atom": 0.49, "unenhanced_sommerfeld_coefficient_mJ_per_K2_per_mol_of_atoms": 1.15, "density_g_per_cm3": 8.29, "volume_Å3_per_atom": 25.9, "magnetic_order": "none", "formation_energy_with_spin_orbit_eV_per_atom": -0.591, "band_gap_with_spin_orbit_eV": 0.0, "states_at_fermi_level_with_spin_orbit_per_eV_per_atom": 0.5, "dimensions_of_bonding": 3, "is_polar": false, "nearest_neighbours_Å": {"Ir–Sn": 2.58, "Sr–Sn": 3.51}, "neighbours": {"Sr": "10 Sn at 3.51 to 3.86 Å and 4 Ir (2 at 3.55 and 2 at 3.57 Å)", "Ir": "5 Sn (1 at 2.58, 2 at 2.67 and 2 at 2.69 Å) and 4 Sr (2 at 3.55 and 2 at 3.57 Å)", "Sn1": "1 Ir at 2.58 Å, 2 Sn at 2.88 Å and 6 Sr at 3.51 to 3.86 Å", "Sn2": "4 Ir (2 at 2.67 and 2 at 2.69 Å), 4 Sn at 3.30 Å and 4 Sr (2 at 3.51, 1 at 3.55 and 1 at 3.56 Å)"}, "lowest_mixture_of_other_formulas": [{"formula": "SrIr4Sn6", "space_group": "I-42m", "share_of_atoms": 0.516, "formation_energy_eV_per_atom": -0.45, "structure_is_from": "OQMD"}, {"formula": "SrSn", "space_group": "Cmcm", "share_of_atoms": 0.312, "formation_energy_eV_per_atom": -0.795, "structure_is_from": "the Materials Project"}, {"formula": "Sr3Ir4Sn4", "space_group": "I-43m", "share_of_atoms": 0.172, "formation_energy_eV_per_atom": -0.583, "structure_is_from": "the Materials Project"}], "energy_above_that_mixture_meV_per_atom": -21}, "structure": {"cell": {"a": 4.713, "b": 4.623, "c": 9.781, "beta": 103.5}, "sites": [["Sr", "2e", 0.1169, 0.25, 0.2213], ["Ir", "2e", 0.3178, 0.25, 0.6388], ["Sn", "2e", 0.4412, 0.25, 0.9096], ["Sn", "2e", 0.7512, 0.25, 0.5016]], "relaxed_in": "r²SCAN", "before_relaxation": {"source": "a calculated one from the Alexandria database", "space_group": "P2_1/m", "cell": {"a": 4.734, "b": 4.662, "c": 9.841, "beta": 103.34}, "sites": [["Sr", "2e", 0.1197, 0.25, 0.2219], ["Ir", "2e", 0.3175, 0.25, 0.6388], ["Sn", "2e", 0.4381, 0.25, 0.91], ["Sn", "2e", 0.7519, 0.25, 0.5019]]}}, "notes_on_the_results": {"notes": ["Another structure of this formula, one built by analogy with a form of CaIrSn₂, in space group Cmcm, lies 5 meV per atom below the crystal, which counts as a tie, and its volume is about 6% smaller.", "No lower state came from starting with parallel or opposed spins."]}, "run_times": {"relaxation_and_ground_state": ["The learned potential PET-MAD, first guess at the structure, which DFT may not use (8 atoms): 12 s on 4 vCPUs (AMD EPYC).", "Our DFT code, r²SCAN single point, 6 runs (8 atoms): from 12 s (48 k-points, spin-polarised) to 29 s (168 k-points, spin-polarised, light settings) on 4 vCPUs (AMD EPYC), summing to 1.8 min.", "Our DFT code, r²SCAN single point, 4 runs (16 atoms, 84 k-points, spin-polarised, light settings): 10 to 19 s each on 16 vCPUs (AMD EPYC), summing to 56 s.", "Our DFT code, r²SCAN relaxation, 3 runs (8 atoms): from 14 s (196 k-points, 6 steps) to 24 s (420 k-points, 7 steps) on 16 vCPUs, summing to 54 s.", "Our DFT code, r²SCAN single point with band energies (8 atoms, 252 k-points, bands at 304 k-points): 13 s on 16 vCPUs (AMD EPYC).", "Our DFT code, r²SCAN single point with density of states (8 atoms, 96 k-points, 768-point k-mesh for the density of states): 9 s on 16 vCPUs (AMD EPYC).", "Our DFT code, r²SCAN+SOC single point with density of states (8 atoms, 96 k-points, 768-point k-mesh for the density of states): 40 s on 16 vCPUs (AMD EPYC).", "Together these used 54 vCPU-minutes."]}}